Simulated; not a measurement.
{"formula": "Tl3TbEr2Te6", "space_group": "C2/m", "property": "band gap", "method": {"name": "HSE06, without phonons or spin–orbit coupling, but for the values that name the coupling", "program": "our DFT code", "known_error": "In our tests on six semiconductors with 4f electrons in the core, HSE06's gap was narrower than the measured one, mostly an edge of absorption, by 0.35 eV on average and by up to 0.6."}, "notes": ["HSE06's band edges were sought on its k-mesh, at points where the ground state's bands lie at or near their edges, and where its own levels pointed to a narrower gap. So a place that symmetry doesn't fix is usually taken from those bands, and is only rough.", "Real 4f levels can lie within the gap, and absorb light below it.", "Coordinates of k are in the reciprocal axes of the conventional cell.", "The remaining notes are on the crystal's structure and ground state.", "Tb and Er are calculated as trivalent, with their 4f electrons held in the core, so those moments and levels are left out. Their PAW files are pslibrary's, regenerated with an added f projector that was set by agreement with VASP.", "The ground state's values with spin–orbit coupling are our DFT code's without it, plus the changes that VASP finds in r²SCAN, since our DFT code can't add it with our PAW files that hold 4f electrons in the core."], "caution": "The crystal's structure or ground state is in some doubt; see the notes after the results.", "values": {"band_gap_eV": 0.96, "gap_type": "indirect", "valence_top_at": "zone-boundary point k = (0, 0, 0.5)", "conduction_bottom_at": "near k = (0.53, 0.4, −0.4)", "least_direct_gap_eV": 1.55, "least_direct_gap_at": "near k = (0, 0.1, 0.5)", "band_gap_with_spin_orbit_eV": 0.83, "least_direct_gap_with_spin_orbit_eV": 1.3}, "structure": {"cell": {"a": 7.596, "b": 13.155, "c": 8.478, "beta": 107.37}, "sites": [["Tl", "2a", 0, 0, 0], ["Tl", "4g", 0, 0.3346, 0], ["Tb", "2d", 0, 0.5, 0.5], ["Er", "4h", 0, 0.1668, 0.5], ["Te", "4i", 0.2346, 0, 0.7135], ["Te", "8j", 0.2398, 0.3318, 0.7145]], "relaxed_in": "r²SCAN+rVV10", "starting_structure": "a calculated one from the Alexandria database"}, "ground_state": {"method": "r²SCAN+rVV10", "program": "our DFT code", "energy_above_hull_meV_per_atom": 0, "band_gap_eV": 0.74, "band_gap_with_spin_orbit_eV": 0.61, "magnetic_order_without_4f_moments": "none"}, "notes_on_the_results": {"notes": ["The gap with spin–orbit coupling is HSE06's, less the 0.13 eV that the coupling takes from the gap in VASP's r²SCAN on this structure. That is only an estimate, and may be too wide, since VASP's band edges weren't searched for. The least direct gap with it is estimated in the same way. The coupling can't be added in our DFT code, since our PAW files with 4f electrons in the core are only scalar-relativistic.", "The remaining notes are on the crystal's structure and ground state.", "The ground state's band edges weren't searched for again with spin–orbit coupling, so its gap with that may be too wide."]}, "run_times": {"this_property": ["Our DFT code, HSE06 single point with band energies (12 atoms, 36 k-points, bands at 8 k-points): 5.4 min on 16 vCPUs (Intel Xeon)."]}}